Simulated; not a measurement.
{"material": "amorphous SiO₂/largely crystalline HfO₂ with an oxide layer of 50% Ga and 50% Sn", "family": "dipole layers between amorphous silica and largely crystalline hafnia", "design": {"dopant": "Sn", "codopant": "Ga", "share": 50}, "added_cations_1e14_per_cm2": {"Ga": 3.63, "Sn": 3.63}, "method": "Learned potentials made this structure. NEP89 quenched the two films, and PET-MAD relaxed them, and then, with every mass set to 25 u, melted the middle of the stack at 5000 K, held it at 3200 K for 4.5 ps, cooled it to 1400 K in 9 ps and then to 100 K, and relaxed it. r²SCAN at 500 eV (PAW, Γ point, dipole correction) then relaxed it for up to 12 steps, towards 0.12 eV/Å. Atoms tagged 0 stayed where the potentials put them, and those tagged 2 moved as one body. The undoped stacks' and crystalline oxides' values were calculated beforehand in the DFT code, with the same PAW files. A threshold shift is the vacuum step of a blank, which is the same stack with a layer of HfO₂, less this stack's.", "check_against_measurements": "This method missed its check: for six elements, differences between mean shifts were 0.32 V off, where 0.25 was allowed and predicting no change gives 0.44. That supports a large change's direction, and not its size. The other quantities are unchecked. No measured shift was compared for Ga. No measured shift was compared for Sn.", "limits": "There is no silicon channel, gate metal or fixed charge, and the layer was put at the interface by hand. The potentials have no explicit long-range electrostatics. PET-MAD's energies favour large dipoles more than r²SCAN's do, so it probably exaggerates differences between layers. The slab's free faces can set its gap. The melt's height is fixed by an assumed volume for each oxide, which the added thickness mostly repeats.", "note": "This is one small glass. Its step scatters from glass to glass by 0.6 to 1.2 V, depending on the layer, so only the mean of many is a prediction. A state's shares are as the DFT code divides it among the atoms, and another division would give other shares.", "zero_of_the_shifts": "The blank only adds HfO₂ to HfO₂, which should shift nothing, yet its vacuum step lies 0.26 ± 0.05 V from that of the stack with no layer, for an unknown cause. So the zero of these shifts is unsure by about that much, and those from the blank were mostly more negative than the measured ones.", "threshold_shift_of_all_cells_V": {"mean": 0.035, "standard_error": 0.071, "cells": 122, "mean_from_the_stack_with_no_layer": 0.296}, "r2SCAN": {"vacuum_step_hafnia_less_silica_eV": -1.266, "slab_gap_eV": 2.605, "highest_filled_state_shares": {"O": 0.95, "Si": 0.0, "Hf": 0.03, "Sn": 0.0, "Ga": 0.01}, "lowest_empty_state_shares": {"O": 0.55, "Si": 0.02, "Hf": 0.04, "Sn": 0.33, "Ga": 0.06}, "threshold_shift_V": -0.259, "largest_force_left_eV_per_angstrom": 0.082, "dopants": {"Ga": {"effective_coordination_number": 4.42, "oxygen_bond_angstrom": 1.935, "share_of_its_oxygens_on_Si": 0.12, "share_of_its_oxygens_on_Hf": 0.69}, "Sn": {"effective_coordination_number": 4.95, "oxygen_bond_angstrom": 2.04, "share_of_its_oxygens_on_Si": 0.12, "share_of_its_oxygens_on_Hf": 0.56}}, "Si_O_Si_bridges": 44, "oxygens_on_one_Si": 8, "O_O_bonds": 0}, "structure_from_the_learned_potentials": {"cell_angstrom": [10.5, 10.5, 29.0], "elements": "O Si Si O O O Si O O O O Si O Si Si O Si Si O O O Si Si O O O O O O O O O Si O O O Si Si O O O Si O O O O Si O Si O Si O O O O Si O O Si Si O O Si Si O O Si O Si O O O Hf O O Hf O O Hf O O O Hf Hf Hf O O Hf O O Hf O O Hf O O O Hf O O O O O O Hf Hf O O O O O O O O O O O Hf Hf O O O O O O Hf Hf O O Hf O O Hf Hf Hf O O O O Hf O Hf Hf Hf O O O Sn O Sn O O Sn O O Ga Ga O Ga O O O Sn Ga O O", "tags": "1101111001111010111110111011011110010100000000110000011001111100100100001221221122211221221112221111111221112112122212211121221222112222211112211111111111111111111111", "positions_angstrom": [[1.575, 2.637, 9.71], [1.688, 7.926, 9.463], [0.545, 3.571, 8.943], [2.316, 0.746, 11.222], [0.052, 4.705, 10.036], [8.937, 3.156, 11.568], [4.98, 2.308, 11.811], [4.433, 6.752, 5.356], [5.133, 9.379, 5.852], [9.62, 6.148, 12.154], [4.861, 5.49, 9.571], [10.013, 6.124, 10.576], [0.715, 2.412, 12.335], [8.955, 9.348, 6.992], [5.838, 8.332, 11.933], [5.259, 4.156, 5.412], [8.197, 6.168, 12.946], [9.646, 2.394, 12.821], [7.224, 7.525, 12.644], [4.985, 1.425, 10.398], [6.554, 2.509, 12.134], [8.358, 6.497, 8.246], [2.1, 9.73, 11.733], [4.473, 1.406, 13.038], [10.206, 1.07, 10.282], [4.256, 7.725, 7.793], [8.636, 6.479, 9.816], [2.397, 6.411, 12.853], [6.817, 6.023, 8.17], [5.538, 9.103, 13.396], [9.184, 0.842, 12.914], [7.205, 5.011, 12.39], [5.896, 0.294, 9.649], [9.848, 2.943, 7.968], [9.446, 10.3, 8.206], [4.849, 7.092, 11.712], [4.066, 5.213, 5.79], [1.071, 1.7, 10.917], [5.896, 3.523, 7.822], [5.955, 1.586, 5.897], [10.474, 4.151, 5.679], [6.244, 3.152, 6.276], [1.408, 8.662, 8.029], [2.59, 8.597, 5.789], [10.284, 9.016, 6.067], [8.441, 7.936, 7.566], [7.435, 3.678, 11.5], [8.813, 9.558, 10.956], [6.064, 0.06, 6.51], [7.864, 3.404, 6.09], [1.165, 8.214, 6.496], [2.559, 4.74, 5.342], [1.379, 4.453, 7.845], [7.466, 0.756, 9.605], [2.897, 9.41, 13.085], [1.242, 4.994, 6.294], [0.971, 6.608, 6.325], [2.495, 6.545, 9.326], [9.516, 9.82, 12.429], [8.977, 0.156, 9.738], [5.859, 9.39, 10.66], [7.064, 4.042, 9.988], [9.262, 3.897, 6.754], [3.867, 6.323, 8.583], [2.53, 8.867, 10.45], [5.434, 0.229, 8.01], [4.122, 8.143, 6.195], [0.378, 7.433, 10.235], [6.134, 4.733, 8.883], [9.126, 5.378, 7.396], [7.634, 10.082, 6.353], [3.843, 5.244, 7.389], [9.358, 8.982, 15.652], [5.514, 7.734, 21.841], [5.512, 10.457, 21.648], [4.062, 10.424, 14.206], [9.013, 7.733, 21.84], [7.265, 5.247, 23.602], [0.255, 7.466, 18.193], [2.662, 1.303, 15.107], [9.016, 10.457, 21.648], [0.263, 2.807, 23.652], [9.013, 3.954, 23.229], [8.803, 5.19, 19.436], [9.359, 4.424, 15.701], [3.762, 5.248, 23.603], [9.011, 2.483, 21.84], [7.426, 2.396, 18.23], [3.762, 8.056, 23.655], [7.263, 2.806, 23.658], [0.208, 2.193, 18.291], [0.356, 0.951, 19.951], [2.086, 6.484, 18.065], [9.015, 9.204, 23.231], [0.264, 8.056, 23.654], [0.264, 10.498, 23.605], [3.649, 1.128, 19.992], [1.986, 10.183, 19.517], [6.887, 4.173, 18.994], [7.275, 6.447, 20.008], [4.962, 6.341, 17.554], [9.239, 3.285, 19.119], [8.951, 0.957, 18.007], [0.262, 5.248, 23.603], [2.014, 3.954, 23.229], [5.482, 5.542, 19.467], [3.978, 9.207, 18.989], [3.543, 3.662, 16.915], [7.263, 10.496, 23.605], [2.112, 1.084, 17.912], [5.473, 1.567, 18.125], [9.015, 5.207, 21.645], [9.479, 5.773, 17.616], [2.014, 10.456, 21.648], [5.514, 5.208, 21.646], [5.514, 2.483, 21.842], [7.074, 9.282, 19.307], [5.514, 3.954, 23.229], [7.263, 6.619, 22.129], [7.272, 1.226, 20.032], [1.726, 8.997, 17.714], [0.202, 6.156, 19.91], [2.014, 2.482, 21.84], [7.328, 8.685, 15.722], [3.763, 2.807, 23.655], [3.763, 1.367, 22.131], [5.562, 10.496, 19.532], [7.264, 8.055, 23.656], [2.012, 5.207, 21.646], [2.014, 9.203, 23.23], [1.541, 3.45, 19.029], [3.787, 6.519, 20.08], [0.262, 6.618, 22.128], [5.514, 9.204, 23.231], [0.262, 1.368, 22.13], [2.013, 7.734, 21.838], [3.763, 10.498, 23.606], [0.278, 8.898, 19.75], [9.265, 8.738, 17.731], [8.928, 9.996, 19.412], [4.055, 4.049, 19.46], [7.262, 1.368, 22.131], [3.763, 6.619, 22.128], [2.246, 5.168, 19.577], [9.176, 8.85, 13.641], [0.284, 7.514, 15.786], [3.198, 6.869, 15.732], [2.184, 3.236, 15.476], [7.965, 3.368, 16.576], [4.227, 5.522, 12.834], [8.485, 5.967, 14.521], [0.197, 10.404, 15.769], [1.59, 6.612, 14.608], [0.92, 4.828, 15.054], [0.4, 2.916, 16.432], [1.911, 10.488, 16.352], [6.454, 7.748, 14.543], [4.312, 3.801, 11.777], [3.732, 2.466, 18.496], [0.578, 9.576, 12.138], [5.451, 6.18, 14.499], [9.359, 3.222, 14.134], [3.509, 7.931, 17.464], [4.371, 5.366, 15.981], [3.634, 4.383, 14.497], [3.644, 9.55, 16.041]]}, "structure_after_r2SCAN": {"cell_angstrom": [10.5, 10.5, 29.0], "elements": "O Si Si O O O Si O O O O Si O Si Si O Si Si O O O Si Si O O O O O O O O O Si O O O Si Si O O O Si O O O O Si O Si O Si O O O O Si O O Si Si O O Si Si O O Si O Si O O O Hf O O Hf O O Hf O O O Hf Hf Hf O O Hf O O Hf O O Hf O O O Hf O O O O O O Hf Hf O O O O O O O O O O O Hf Hf O O O O O O Hf Hf O O Hf O O Hf Hf Hf O O O O Hf O Hf Hf Hf O O O Sn O Sn O O Sn O O Ga Ga O Ga O O O Sn Ga O O", "tags": "1101111001111010111110111011011110010100000000110000011001111100100100001221221122211221221112221111111221112112122212211121221222112222211112211111111111111111111111", "positions_angstrom": [[1.581, 2.649, 9.718], [1.693, 7.923, 9.451], [0.545, 3.571, 8.943], [2.302, 0.74, 11.222], [0.062, 4.707, 10.037], [8.923, 3.094, 11.462], [4.964, 2.348, 11.749], [4.433, 6.752, 5.356], [5.133, 9.379, 5.852], [9.635, 6.177, 12.145], [4.864, 5.494, 9.569], [10.023, 6.128, 10.563], [0.698, 2.412, 12.332], [8.955, 9.348, 6.992], [5.81, 8.359, 11.839], [5.259, 4.156, 5.412], [8.166, 6.222, 12.854], [9.609, 2.388, 12.757], [7.176, 7.538, 12.502], [4.992, 1.466, 10.346], [6.528, 2.542, 12.125], [8.358, 6.497, 8.246], [2.078, 9.722, 11.716], [4.429, 1.44, 12.952], [10.218, 1.068, 10.268], [4.256, 7.725, 7.793], [8.634, 6.468, 9.817], [2.314, 6.43, 12.659], [6.817, 6.023, 8.17], [5.514, 9.129, 13.292], [9.164, 0.831, 12.878], [7.235, 5.025, 12.306], [5.904, 0.331, 9.62], [9.848, 2.943, 7.968], [9.446, 10.3, 8.206], [4.783, 7.154, 11.603], [4.066, 5.213, 5.79], [1.073, 1.705, 10.912], [5.896, 3.523, 7.822], [5.955, 1.586, 5.897], [10.474, 4.151, 5.679], [6.244, 3.152, 6.276], [1.408, 8.662, 8.029], [2.59, 8.597, 5.789], [10.284, 9.016, 6.067], [8.441, 7.936, 7.566], [7.44, 3.669, 11.459], [8.792, 9.566, 10.894], [6.064, 0.06, 6.51], [7.864, 3.404, 6.09], [1.165, 8.214, 6.496], [2.559, 4.74, 5.342], [1.379, 4.453, 7.845], [7.471, 0.812, 9.579], [2.861, 9.395, 13.074], [1.242, 4.994, 6.294], [0.971, 6.608, 6.325], [2.494, 6.538, 9.324], [9.488, 9.817, 12.362], [8.969, 0.19, 9.712], [5.862, 9.422, 10.582], [7.07, 4.016, 9.95], [9.262, 3.897, 6.754], [3.867, 6.323, 8.583], [2.526, 8.875, 10.431], [5.434, 0.229, 8.01], [4.122, 8.143, 6.195], [0.369, 7.44, 10.202], [6.134, 4.733, 8.883], [9.126, 5.378, 7.396], [7.634, 10.082, 6.353], [3.843, 5.244, 7.389], [9.258, 9.048, 15.528], [5.426, 7.762, 21.619], [5.425, 10.485, 21.426], [4.07, 10.449, 14.118], [8.925, 7.761, 21.618], [7.177, 5.275, 23.38], [0.175, 7.486, 18.01], [2.606, 1.334, 14.947], [8.928, 10.485, 21.426], [0.175, 2.834, 23.43], [8.926, 3.982, 23.007], [8.71, 5.197, 19.24], [9.288, 4.496, 15.57], [3.675, 5.276, 23.381], [8.924, 2.511, 21.618], [7.331, 2.419, 18.015], [3.675, 8.084, 23.433], [7.175, 2.834, 23.436], [0.105, 2.222, 18.083], [0.258, 0.979, 19.73], [2.001, 6.507, 17.854], [8.927, 9.231, 23.009], [0.176, 8.084, 23.432], [0.176, 10.526, 23.383], [3.568, 1.168, 19.776], [1.891, 10.207, 19.317], [6.802, 4.202, 18.77], [7.188, 6.467, 19.79], [4.863, 6.378, 17.34], [9.142, 3.295, 18.926], [8.861, 0.967, 17.782], [0.174, 5.276, 23.381], [1.926, 3.981, 23.007], [5.401, 5.566, 19.252], [3.884, 9.233, 18.805], [3.433, 3.703, 16.71], [7.175, 10.524, 23.383], [2.018, 1.112, 17.719], [5.383, 1.598, 17.893], [8.927, 5.235, 21.423], [9.412, 5.779, 17.422], [1.926, 10.484, 21.426], [5.426, 5.236, 21.425], [5.426, 2.511, 21.62], [6.983, 9.31, 19.118], [5.426, 3.982, 23.008], [7.175, 6.647, 21.907], [7.182, 1.256, 19.807], [1.638, 9.019, 17.515], [0.118, 6.178, 19.701], [1.926, 2.51, 21.618], [7.208, 8.791, 15.583], [3.676, 2.835, 23.434], [3.675, 1.395, 21.909], [5.471, 10.524, 19.312], [7.176, 8.083, 23.435], [1.925, 5.235, 21.424], [1.926, 9.231, 23.008], [1.457, 3.465, 18.825], [3.7, 6.539, 19.855], [0.175, 6.646, 21.906], [5.426, 9.232, 23.009], [0.174, 1.396, 21.908], [1.925, 7.762, 21.616], [3.676, 10.525, 23.384], [0.203, 8.925, 19.562], [9.169, 8.739, 17.567], [8.834, 10.032, 19.218], [3.968, 4.076, 19.243], [7.175, 1.396, 21.909], [3.675, 6.647, 21.907], [2.159, 5.185, 19.366], [9.103, 8.814, 13.525], [0.188, 7.568, 15.611], [3.082, 6.918, 15.521], [2.098, 3.268, 15.252], [7.904, 3.399, 16.388], [4.152, 5.564, 12.672], [8.366, 6.073, 14.449], [0.118, 10.453, 15.584], [1.469, 6.686, 14.391], [0.843, 4.889, 14.86], [0.332, 2.971, 16.235], [1.835, 10.524, 16.163], [6.404, 7.735, 14.446], [4.289, 3.831, 11.663], [3.628, 2.495, 18.285], [0.552, 9.553, 12.105], [5.369, 6.201, 14.354], [9.257, 3.286, 14.001], [3.419, 7.955, 17.271], [4.245, 5.401, 15.792], [3.541, 4.413, 14.299], [3.604, 9.598, 15.93]]}, "run_times": ["melt and quench of 2 cells with the learned potential PET-MAD, 64 runs (166 atoms): 2,485 to 5,979 s each on 4 vCPUs (AMD EPYC, Intel Xeon).", "r²SCAN relaxation, 128 runs (166 atoms): 150 to 1,558 s each on 16 vCPUs (AMD EPYC, Intel Xeon).", "HSE06 single point, 4 runs (166 atoms): 434 to 637 s each on 16 vCPUs (AMD EPYC)."]}